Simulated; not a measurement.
{"formula": "AlNbO4", "space_group": "Pbcn", "property": "band gap under pressure", "method": {"name": "r²SCAN, from cells of slightly less and more volume with the shape and atoms relaxed, at 0 K", "program": "dft", "known_error": "In our tests of r²SCAN on nine mostly stiff crystals without moments, the gap's dE/d ln V was on average 1.0 eV from the measured one and its dE/dP 7 meV per GPa, though a soft crystal's error per GPa can be many times that."}, "notes": ["The remaining notes are on the crystal's structure and ground state.", "In a wide-gap oxide of Ti, V, Nb, Ta, Mo or W, the gap in r²SCAN is typically 0 to 15% below the measured edge of absorption, by our tests."], "structure": {"cell": {"a": 4.478, "b": 11.299, "c": 4.759}, "sites": [["Al", "4c", 0, 0.0662, 0.25], ["Nb", "4c", 0, 0.3331, 0.25], ["O", "8d", 0.2266, 0.1869, 0.0806], ["O", "8d", 0.2324, 0.0572, 0.5773]], "relaxed_in": "r²SCAN", "starting_structure": "a guess, made by putting other elements into another crystal's structure, and relaxing or resizing it with learned potentials"}, "values": {"gap_slope_with_pressure_meV_per_GPa": 13.5, "gap_slope_with_log_volume_eV": -3.41, "least_direct_gap_slope_with_log_volume_eV": -2.88, "hydrostatic_bulk_modulus_GPa": 252}, "ground_state": {"method": "r²SCAN", "program": "dft", "energy_above_hull_meV_per_atom": 17, "band_gap_eV": 3.2, "magnetic_order": "none"}, "notes_on_the_results": {"notes": ["With 2% less and more volume (steps of 0.02 in ln V), and the shape and atoms relaxed, the pressure changes by +5.24 and −4.83 GPa, which is a bulk modulus of 252 GPa. Each 1% of volume changes a by 0.33%, b by 0.34% and c by 0.33%.", "The r²SCAN gap changes by +69 meV when squeezed and by −68 meV when stretched, so dE/d ln V is −3.41 eV and dE/dP is 13.5 meV per GPa.", "The least direct gap changes by +58 meV when squeezed and by −57 meV when stretched, so its dE/d ln V is −2.88 eV and its dE/dP is 11.4 meV per GPa.", "The remaining notes are on the crystal's structure and ground state.", "The crystal lies 17 meV per atom above another structure of this formula, one from the Materials Project in space group C2/m."]}, "run_times": {"this_property": ["r²SCAN relaxation in a fixed cell, 6 runs (24 atoms, 168 k-points): from 10 s (1 step) to 24 s (5 steps) on 16 vCPUs (AMD EPYC), summing to 1.8 min.", "r²SCAN single point with band energies, 3 runs (24 atoms, bands at 37 k-points): from 7 s to 9 s (both of those: 40 k-points) on 16 vCPUs (AMD EPYC), summing to 24 s.", "Together these used 36 vCPU-minutes."]}}